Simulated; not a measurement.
{"formula": "BaCa2F6", "space_group": "C2/m", "property": "band gap under pressure", "method": {"name": "r²SCAN, from cells of slightly less and more volume with the shape and atoms relaxed, at 0 K", "program": "dft", "known_error": "In our tests of r²SCAN on nine mostly stiff crystals without moments, the gap's dE/d ln V was on average 1.0 eV from the measured one and its dE/dP 7 meV per GPa, though a soft crystal's error per GPa can be many times that."}, "notes": ["The remaining notes are on the crystal's structure and ground state.", "The gap of a halide in r²SCAN is typically 25 to 35% too narrow, by our tests."], "structure": {"cell": {"a": 11.56, "b": 4.328, "c": 7.961, "beta": 119.57}, "sites": [["Ba", "2a", 0, 0, 0], ["Ca", "4i", 0.1757, 0, 0.6037], ["F", "4i", 0.0165, 0, 0.6836], ["F", "4i", 0.2668, 0, 0.3993], ["F", "4i", 0.3519, 0, 0.8931]], "relaxed_in": "r²SCAN", "starting_structure": "a calculated one from the Alexandria database"}, "values": {"gap_slope_with_pressure_meV_per_GPa": 45.4, "gap_slope_with_log_volume_eV": -1.83, "least_direct_gap_slope_with_log_volume_eV": -1.83, "hydrostatic_bulk_modulus_GPa": 40.3}, "ground_state": {"method": "r²SCAN", "program": "dft", "energy_above_hull_meV_per_atom": 98, "band_gap_eV": 7.05, "magnetic_order": "none"}, "notes_on_the_results": {"notes": ["With 2% less and more volume (steps of 0.02 in ln V), and the shape and atoms relaxed, the pressure changes by +0.81 and −0.80 GPa, which is a bulk modulus of 40.3 GPa. Each 1% of volume changes a by 0.31%, b by 0.29% and c by 0.39%, and the angles too.", "The r²SCAN gap changes by +36 meV when squeezed and by −37 meV when stretched, so dE/d ln V is −1.83 eV and dE/dP is 45.4 meV per GPa.", "The gap stays direct, so the least direct gap has nearly the same slope."]}, "run_times": {"this_property": ["r²SCAN relaxation in a fixed cell, 7 runs (9 atoms, 240 k-points): from 8 s (1 step) to 14 s (4 steps) on 16 vCPUs (AMD EPYC), summing to 82 s.", "r²SCAN single point with band energies, 3 runs (9 atoms, 60 k-points, bands at 61 k-points): 14 s each on 4 vCPUs (AMD EPYC), summing to 42 s.", "Together these used 25 vCPU-minutes."]}}